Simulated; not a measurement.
{"step": "NCCN* → CCN* + N*", "face": "Ir(211)", "about": "Part of a survey of atoms and small clusters of C, B, Si and P, some with N or O, which a precursor or co-reactant might leave in the thermal atomic layer deposition of Ir on itself. The slab was cut from the crystal at rev-vdW-DF2's lattice (a = 3.859 Å), and is 8.5 Å thick, with its lowest 50% of atoms held. It has (111) terraces three atoms wide, between (100) steps. In rev-vdW-DF2's tests of this slab with Cl, CO and an adatom, a finer k-mesh than the energies' moved an energy of adsorption by up to 0.008 eV (0.4%), a wider cell (where the site was the same) by 0.009 eV (0.5%), and more held layers by 0.02 eV (1.2%), where the percentages are of those energies' mean size.", "method": "Plane-wave PAW DFT in our DFT code. rev-vdW-DF2 made the structures and vibrations, from starts that learned potentials proposed, and r²SCAN+rVV10, optB88-vdW and RPBE are single points on those structures. optB88-vdW is close kin to rev-vdW-DF2, so their agreement shows little, and RPBE has no dispersion, so it binds large fragments too weakly. A star marks what is adsorbed. Each fragment is alone in its cell on a clean face, where a film that grows is crowded and rough. Energies are electronic, with no zero-point energy unless they say so. The slab is Ir72, with its lowest 36 atoms held, in a cell of 1.09 nm² by 25 Å, with a dipole correction. Its k-mesh is 2×2 shifted for structures and 3×3 shifted for energies, which are extrapolated from a Gaussian smearing of 0.2 eV. Each energy had a search for lower electronic states. rev-vdW-DF2's also tested for a magnet, and the other methods have spin only where it found one. Wavenumbers are with the slab held still, so by the reduced mass the stretch of a bond to one of its atoms is too low, by up to about half where that atom is much the lighter. Reactants and products are each at their lowest found, and apart, from runs that aren't among those timed here. Atoms count as bonded within 1.22 times the sum of their covalent radii plus 0.1 Å, and hollows of different stacking aren't told apart.", "search": "The learned potential PET-MAD began 18 scans and 40 guesses with the bonds half made, and refined the lowest, which it also tried at 24 other places. Another learned potential climbed from 32 copies of the lowest tops. DFT tried 2 of the lowest paths, and a lower one may exist. Moves between sites and conformers are taken to be faster than the step. One calculator jumped between all these structures, which is the likely cause of any warning on its trajectory's energy.", "known_errors": ["Against 15 barriers of small molecules on Ru, Rh, Ir and NiAl, derived from measurements (three are those of functionals that match molecular beams, one of them RPBE), the mean absolute error was 0.41 eV (46% of the mean size) in rev-vdW-DF2, 0.50 (55%) in r²SCAN+rVV10, 0.35 (39%) in optB88-vdW and 0.16 (18%) in RPBE. On average rev-vdW-DF2 put the 7 from the gas 0.56 eV (77%) too low, the 5 splittings on the surface 0.29 eV (31%) too low and the 3 recombinations 0.28 eV (22%) too high. In rev-vdW-DF2, 29 differences between them of over 0.2 eV (0.87 on average) were 58% off, and 86% had the right sign. So rev-vdW-DF2 missed our pass mark (0.2 eV and 25%, with differences under 50% off and 85% right in sign). RPBE met it. Trends between faces are barely tested. No measured case had a halogen, a precursor or a large ligand, or was on Mo or a silicide.", "No measured case had B, Si, P, a bare cluster or a C–C scission, and the error in an energy of formation grows with each atom.", "A random 162 steps were searched again on PET-MAD alone, about three times as hard and from another seed. In rev-vdW-DF2 its top was over 0.1 eV lower (about 14% of a typical barrier) in 24, and that much higher in 11. Only 10 of the lower ones were converged saddles that lead to the products, and those were at most 0.5 eV lower.", "As a test of the program alone, VASP made r²SCAN+rVV10 single points on the same structures for 1099 steps of smaller fragments without spin. Its barriers differed from our DFT code's by a mean 0.004 eV (0.6% of their mean size), and by at most 0.03."], "outcome": "The top is a saddle that was converged on DFT's forces, with a negative curvature along its mode. DFT relaxations from its two sides gave the structures before and after it. Those could stop at 0.05 eV/Å, so either may be a shelf and no true minimum.", "top_above_the_reactants_eV": {"rev-vdW-DF2": 0.55, "r²SCAN+rVV10": 0.56, "optB88-vdW": 0.52, "RPBE": 0.49, "range": "0.07 eV, 13% of their mean size (0.04 eV without RPBE)"}, "reaction_energy_eV": {"rev-vdW-DF2": -0.94, "r²SCAN+rVV10": -1.1, "optB88-vdW": -0.92, "RPBE": -0.79, "range": "0.31 eV, 33% of their mean size (0.18 eV without RPBE)", "signs": "agree"}, "rates": {"about": "By transition-state theory, at kT/h over the highest in free energy of the top and the two sides, with no tunnelling, diffusion or count of equivalent paths. Where two fragments meet, a constant is per site, and is to be multiplied by both coverages. The adsorbate's atoms vibrate harmonically on a rigid slab, with imaginary modes and those under 50 cm⁻¹ raised to that, which understates the entropy of what is loosely bound.", "°C": [200, 300, 400], "forward": {"rev-vdW-DF2_zero_point_change_to_the_top_eV": -0.05, "rev-vdW-DF2_prefactor_over_the_top_at_300_°C_per_s": "8.1e+12", "log10_rate_constant_per_s": {"rev-vdW-DF2": [7.4, 8.4, 9.1], "r²SCAN+rVV10": [7.3, 8.4, 9.1], "optB88-vdW": [7.8, 8.7, 9.4], "RPBE": [8.1, 9.0, 9.6], "range": [0.8, 0.6, 0.5], "range_without_RPBE": [0.5, 0.3, 0.3]}}, "backward": {"rev-vdW-DF2_zero_point_change_to_the_top_eV": -0.02, "rev-vdW-DF2_prefactor_over_the_top_at_300_°C_per_s": "2.6e+13", "log10_rate_constant_per_s": {"rev-vdW-DF2": [-2.4, 0.4, 2.4], "r²SCAN+rVV10": [-4.2, -1.1, 1.1], "optB88-vdW": [-1.8, 0.9, 2.8], "RPBE": [-0.1, 2.3, 4.0], "range": [4.1, 3.4, 2.9], "range_without_RPBE": [2.4, 2.0, 1.7]}}}, "in_rev-vdW-DF2": {"apart": {"NCCN*": "N to 3 Ir; C to 2 Ir", "CCN*": "C to 3 Ir; N to 1 Ir", "N*": "N to 2 Ir"}, "along_the_path": {"before": {"eV_against_the_top_on_the_structures_mesh": -0.55, "parting_C3–N4_Å": 1.44, "bonded": "C to 2 Ir; N to 3 Ir"}, "top": {"eV_against_the_top_on_the_structures_mesh": 0.0, "parting_C3–N4_Å": 2.01, "bonded": "C to 2 Ir; N to 3 Ir"}, "after": {"eV_against_the_top_on_the_structures_mesh": -0.32, "parting_C3–N4_Å": 3.08, "bonded": "C to 2 Ir; N to 3 Ir"}}, "at_the_top": {"bonds_to_the_slab_Å": {"C3–Ir(s)": [1.99, 1.99], "N4–Ir(s)": [1.98, 2.0, 2.0]}, "own_bonds_Å": {"N1–C2": 1.17, "C2–C3": 1.4}, "bader_charge_e": -1.03, "bader_charges_e": {"N1": -1.03, "C2": 0.88, "C3": -0.15, "N4": -0.72}, "work_function_eV": {"clean": 5.53, "with_it": 6.28}, "d_band_centre_of_the_bonded_atoms_when_clean_eV": -2.1, "largest_move_of_a_slab_atom_Å": 0.12, "wavenumbers_cm-1": "367i 67 75 322 357 394 453 490 570 574 1133 2162", "structure_Å": "N1 0.00 0.00 3.52; C2 -0.27 -0.32 2.43; C3 -0.61 -0.73 1.13; N4 0.46 0.59 0.06; Ir(s) -2.30 -0.63 0.08; Ir(s) -0.18 -2.36 0.08; Ir(s) 1.30 -0.61 -1.30; Ir(s) -0.88 1.17 -1.30; Ir(s) 1.64 2.03 -0.61"}}, "run_times": ["a search for a fragment's poses with the learned potential PET-MAD (76 atoms): 879 s on 16 vCPUs (Intel Xeon).", "a search for a step's saddles with the learned potential PET-MAD (76 atoms): 327 s on 16 vCPUs (Intel Xeon).", "rev-vdW-DF2 search for a saddle and its ends in our DFT code, with the learned potential PET-MAD choosing the steps (76 atoms): 640 s on 16 vCPUs (AMD EPYC).", "rev-vdW-DF2 relaxation of a slab in our DFT code (72 atoms): 37 s on 16 vCPUs (AMD EPYC).", "rev-vdW-DF2 single point on a slab in our DFT code, with a search for lower electronic states, 3 runs (72 to 76 atoms): 23 to 633 s each on 16 vCPUs (AMD EPYC, Intel Xeon).", "r²SCAN+rVV10 single point on a slab in our DFT code, with a search for lower electronic states, 2 runs (72 to 76 atoms): 120 to 157 s each on 16 vCPUs (AMD EPYC).", "optB88-vdW single point on a slab in our DFT code, with a search for lower electronic states, 2 runs (72 to 76 atoms): 48 to 64 s each on 16 vCPUs (AMD EPYC).", "RPBE single point on a slab in our DFT code, with a search for lower electronic states, 2 runs (72 to 76 atoms): 37 to 72 s each on 16 vCPUs (AMD EPYC, Intel Xeon).", "searches for saddles and their ends with a learned potential, and not DFT (76 atoms): 7 s on one shared H100.", "rev-vdW-DF2 force constants of an adsorbate by finite differences in our DFT code (76 atoms): 1,511 s on 16 vCPUs (Intel Xeon)."]}